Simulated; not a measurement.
{"film": "amorphous In–Ga–Zn oxide (In:Ga:Zn = 1:1:4)", "defect": "an oxygen vacancy", "method": "Plane-wave PAW DFT in VASP 6.6.1, with the potentials In_d, Ga_d_GW, Zn, O and H, at 450 eV, in a periodic amorphous cell of about 72 metal atoms, made self-consistent at the one k-point (¼, ¼, ¼). Each run begins with a rough one in PBEsol, which in a charged cell gives a BRMIX warning, as it starts from neutral atoms. Every run is a single point at a structure that r²SCAN relaxed in our DFT code, in a cell that a learned potential had quenched. A defect's structure is a minimum from a search about one site. It needn't be the lowest there, nor its charge the stable one. The cell has one defect for about 100 O, and a uniform background cancels any charge. Its O are matched to the perfect film's by the least movement, which also names any vacant site, and a distance from the defect is from the nearest of that site and its H. r²SCAN and LAK are meta-GGAs, and HSE06 is a screened hybrid. A shift is a core electron's binding energy, as XPS sees it, less its element's mean in the perfect cell. An initial-state shift has no hole, and is that of the depth of r²SCAN's 1s level, for the metals too. A shift with the hole comes from the cost in total energy of taking an electron from one atom's O 1s, In 3d, Ga 2p or Zn 2p shell and out of the cell, while the valence electrons relax, without spin, and the atoms and the other core electrons are held. That cost less the 1s level's depth is set against its mean over eight O, or two atoms of that metal, drawn at random from the perfect cell, and the difference is added to the initial-state shift. A defect's cell is aligned with the perfect one on the levels of the half of the atoms that lie furthest from the defect. The atoms described are any hydroxyl's O, the nearest metal to any H on metal and, where electrons are trapped, the nearby metal or pair of metals whose spheres gain most s electrons in r²SCAN. Beside an H, those must also match the metals that hold the electrons in our DFT code. If that leaves no O or no metal, the most changed one is added, which is that within 4 Å whose 1s level the defect moves most, up or down. In, Ga and Zn count as bonded to O within 2.65, 2.35 and 2.5 Å, and to H within 2.45, 2.2 and 2.25, and H to O within 1.3.", "film's_making": "The film is modelled by 6 cubic, periodic and stoichiometric cells of 156 atoms, with no surface and no hydrogen of their own. A learned potential cooled each from a melt, at 10 K/ps from 1,900 to 700 K, at no pressure. 2 more of this film's cells were dropped for beginning to crystallise. r²SCAN relaxed the cells to zero pressure, though a cube keeps a shear stress of about 1 GPa, and aged them: it put a vacancy (neutral, and +2) or a proton at each O, or a hydride beside each metal atom, relaxed, undid that and relaxed again, and kept any form that was over 0.04 eV lower with no O–O or metal–metal bond. A wider search can still find lower ones. A sputtered or ALD film isn't made so, and its structure may differ.", "known_errors": "An initial-state shift can have the wrong sign beside a defect: in our first 450 or so defects, r²SCAN's hole added 0.4 to 1.0 eV at a hydroxyl, and took 0.3 to 1.0 eV from a metal with trapped electrons, 0.2 ± 0.1 from a hydride's metal and 0.1 ± 0.2 from an O beside a vacancy. Beside a charged defect that was alone, with no free carriers, the shifts would be roughly 0.2 eV higher for each positive charge and lower for each negative one, which can be 100% of them, and that isn't added. The few drawn atoms leave the zero of the shifts with a hole unsure by about 0.04 eV, or 8% of a shift of 0.5 eV. In five defects' cells, a cutoff of 600 eV or four k-points moved r²SCAN's shifts by at most 0.01 eV, or 2% of their mean size. Between gases, such shifts were within about 5% of those of PySCF with all electrons, though each metal had only two or three gases. No larger cell was tried, and no second code has repeated a film.", "lab_check": "Against hydroxyls' measured O 1s shifts in eight crystalline hydroxides and oxyhydroxides, r²SCAN's were 14% (0.16 eV) off on average, mostly too small, which passes our bar of 25%. LAK's and HSE06's were 12% off. In amorphous InGaZnO₄, ZnGa₂O₄ and ZnAl₂O₄, seven separations of O 1s from a metal's line, less the same in that metal's own oxide, were 92% (0.23 eV) off in r²SCAN, which misses that bar, though the sources themselves scatter by 0.1 to 0.3 eV. The shifts of metal–metal bonds in GaSe and InSe had the right sign and were 33% too small, but are too few for a test. No shift at a vacancy or a hydride was checked.", "series": "XPS shifts: oxygen vacancies in amorphous In–Ga–Zn oxide (In:Ga:Zn = 1:1:4)", "cell": {"name": "cell 4, site 125", "atoms_with_no_defect": "In12 Ga12 Zn48 O84", "side_Å": 12.52, "film's_density_g/cm³": 5.7}, "charge": "+2", "metals_about_the_vacant_site_in_the_perfect_film": "InZn3", "atoms_within_4_Å_of_the_defect_or_described_below,_by_their_numbers_in_this_cell,_xyz_in_Å": "the vacant site: 0.00 0.00 0.00; Zn 44: 0.34 0.63 -1.78; O 131: 1.50 1.26 0.08; Zn 65: -0.14 -2.05 0.01; In 5: 0.64 0.83 1.89; O 105: -1.39 1.50 -1.40; Zn 25: -2.26 1.12 0.28; O 122: -1.31 1.52 1.93; O 93: -1.60 -2.01 -1.19; O 94: 1.76 -2.24 0.28; O 79: 0.63 -0.96 2.83; O 87: 0.26 -0.78 -3.06; O 152: -0.72 -3.10 1.46; O 120: 1.17 2.22 -2.58; Zn 69: 3.16 -1.48 -1.00; Ga 14: -0.90 -2.02 2.90; O 115: -3.66 -0.17 0.04; In 10: 1.50 3.35 -0.74; Ga 15: -3.38 -1.41 -1.20; O 80: -0.40 3.89 0.05; O 95: -2.45 -1.10 2.89; In 7: 3.74 1.35 0.43", "atoms": [{"line": "O 1s of atom 131", "is": "the most changed O within 4 Å", "neighbours_(and_how_many_O_each_metal_has)": "In at 2.05 Å (4 O), In at 2.25 Å (6 O), In at 2.27 Å (6 O), Zn at 2.28 Å (4 O)", "from_the_defect_Å": 1.96, "in_the_perfect_film": "Zn at 2.05 Å (4 O), In at 2.06 Å (5 O), In at 2.12 Å (6 O), In at 2.16 Å (6 O)", "moved_from_there_Å": 1.17, "initial-state_shift_in_r²SCAN_eV": 0.73, "of_which_the_change_from_the_perfect_film_eV": 0.7, "shift_with_the_hole_eV": {"r²SCAN": 0.38, "LAK": 0.42, "HSE06": 0.47}}, {"line": "Zn 2p of atom 65", "is": "the most changed metal within 4 Å", "neighbours": "O at 1.88, 1.89 and 1.93 Å; nearest metal Ga at 2.77 Å", "from_the_defect_Å": 2.05, "in_the_perfect_film": "O at 1.88, 1.89, 2.02 and 2.08 Å; nearest metal Ga at 2.89 Å", "moved_from_there_Å": 0.18, "initial-state_shift_in_r²SCAN_eV": 1.36, "of_which_the_change_from_the_perfect_film_eV": 1.4, "shift_with_the_hole_eV": {"r²SCAN": 1.03, "LAK": 1.06, "HSE06": 1.13}}], "other_atoms_within_4_Å": {"columns": "the atom (and its neighbours), its distance from the defect in Å, its initial-state shift in r²SCAN, and the change in that from the perfect film, in eV", "rows": ["Zn 44 (4 O) 1.92 0.45 0.65", "In 5 (4 O, was 5 O) 2.17 0.33 0.75", "O 105 (Zn4) 2.48 0.23 0.65", "Zn 25 (4 O) 2.54 0.20 0.41", "O 122 (InZn3) 2.78 0.55 0.50", "O 93 (GaZn3) 2.83 0.56 0.47", "O 94 (GaZn3) 2.86 0.80 0.51", "O 79 (InGaZn, was InGaZn2) 3.06 0.45 0.51", "O 87 (Zn3) 3.17 -0.13 0.21", "O 152 (GaZn2) 3.50 -0.36 0.17", "O 120 (In2Zn2) 3.60 0.20 -0.04", "Zn 69 (4 O) 3.63 0.44 0.00", "Ga 14 (4 O) 3.65 -0.45 0.11", "O 115 (GaZn2) 3.66 -0.22 -0.02", "In 10 (6 O) 3.75 -0.05 0.25", "Ga 15 (4 O) 3.86 0.15 0.08", "O 80 (InZn3) 3.91 0.23 0.16", "O 95 (GaZn2) 3.94 -0.39 0.09", "In 7 (6 O) 4.00 0.47 0.15"]}, "initial-state_shifts_in_r²SCAN_of_the_cell's_83_O": {"mean_change_from_the_perfect_film_of_the_12_within_4_Å_eV": 0.33, "greatest_eV": {"here": 1.38, "at_the_same_sites_in_the_perfect_film": 1.42}, "number_over_+0.8_eV": {"here": 4, "at_the_same_sites_in_the_perfect_film": 3}}, "rough_addition_to_the_shifts_beside_the_defect_if_it_were_alone,_with_no_background_or_free_carriers,_as_a_point_charge_in_the_film's_calculated_static_permittivity_eV": 0.44, "mean_seconds_for_one_hole_on_16_vCPUs,_with_the_last_two_starting_from_r²SCAN's_orbitals": {"the start in PBEsol": 226, "r²SCAN": 344, "LAK": 418, "HSE06": 2438}, "run_times": ["r²SCAN ground state, with core levels and field gradients, in VASP, 2 runs (155 to 156 atoms): 666 to 668 s each on 16 vCPUs (AMD EPYC, Intel Xeon).", "single points with a core hole in r²SCAN, then LAK, then HSE06, in VASP, 2 runs (155 atoms): 3,382 to 3,474 s each on 16 vCPUs (AMD EPYC).", "LAK ground state, with core levels and field gradients, in VASP (155 atoms): 857 s on 16 vCPUs (AMD EPYC).", "HSE06 ground state, with core levels and field gradients, in VASP (155 atoms): 1,893 s on 16 vCPUs (AMD EPYC)."]}